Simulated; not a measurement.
{"material": "amorphous SiO₂/largely crystalline HfO₂ with an oxide layer of Hg, at 3.6×10¹⁴ cations/cm²", "family": "thinner and thicker dipole layers between amorphous silica and largely crystalline hafnia", "design": {"dopant": "Hg", "codopant": null, "share": 50, "cations": 4}, "added_cations_1e14_per_cm2": {"Hg": 3.63}, "method": "Learned potentials made this structure. NEP89 quenched the two films, and PET-MAD relaxed them, and then, with every mass set to 25 u, melted the middle of the stack at 5000 K, held it at 3200 K for 4.5 ps, cooled it to 1400 K in 9 ps and then to 100 K, and relaxed it. r²SCAN at 500 eV (PAW, Γ point, dipole correction) then relaxed it for up to 12 steps, towards 0.12 eV/Å. Atoms tagged 0 stayed where the potentials put them, and those tagged 2 moved as one body. The undoped stacks' and crystalline oxides' values were calculated beforehand in the DFT code, with the same PAW files. A threshold shift is the vacuum step of a blank, which is the same stack with a layer of HfO₂, less this stack's. The blank's layer has as many cations as this one. What HSE06 adds to the blank is taken from a blank with eight. No cell was tested for whether bonds still join the silica to the hafnia.", "check_against_measurements": "At this dose the method failed its check. With La, Al and Y, mean shifts from the blank were 0.165 V off, where predicting no shift gives 0.166, though the three came out in the measured order. From the stack with no layer, which wasn't the check's zero, they were 0.05 V off. The measured values were interpolated or scaled from other doses, and the other elements and quantities are unchecked at this one. No measured shift was compared for Hg.", "limits": "There is no silicon channel, gate metal or fixed charge, and the layer was put at the interface by hand. The potentials have no explicit long-range electrostatics. PET-MAD's energies favour large dipoles more than r²SCAN's do, so it probably exaggerates differences between layers. The slab's free faces can set its gap. The melt's height is fixed by an assumed volume for each oxide, which the added thickness mostly repeats.", "note": "This is one small glass. Its step scatters from glass to glass by 0.6 to 1.2 V, depending on the layer, so only the mean of many is a prediction. A state's shares are as the DFT code divides it among the atoms, and another division would give other shares.", "zero_of_the_shifts": "The blank only adds HfO₂ to HfO₂, which should shift nothing, yet its vacuum step lies 0.21 ± 0.05 V from that of the stack with no layer, for an unknown cause. So the zero of these shifts is unsure by about that much, and those from the blank were mostly more negative than the measured ones.", "threshold_shift_of_all_cells_V": {"mean": -0.625, "standard_error": 0.087, "cells": 96, "mean_from_the_stack_with_no_layer": -0.365}, "r2SCAN": {"vacuum_step_hafnia_less_silica_eV": -0.32, "slab_gap_eV": 1.903, "highest_filled_state_shares": {"O": 0.95, "Si": 0.0, "Hf": 0.04, "Hg": 0.0}, "lowest_empty_state_shares": {"O": 0.5, "Si": 0.03, "Hf": 0.03, "Hg": 0.44}, "threshold_shift_V": -1.191, "largest_force_left_eV_per_angstrom": 1.0, "dopants": {"Hg": {"effective_coordination_number": 2.66, "oxygen_bond_angstrom": 2.116, "share_of_its_oxygens_on_Si": 0.55, "share_of_its_oxygens_on_Hf": 0.45}}, "Si_O_Si_bridges": 45, "oxygens_on_one_Si": 6, "O_O_bonds": 0}, "structure_from_the_learned_potentials": {"cell_angstrom": [10.5, 10.5, 28.0], "elements": "O O O O O O Si O Si Si Si O O O O O Si Si Si O O O O O O Si Si Si O O O Si O O O O Si O O O O Si O O O O Si Si O O Si Si O O Si O O O O O Si Si Si Si O O O Si O O O Si O O Hf O O Hf O Hf O O O Hf O Hf O O O O Hf O Hf Hf Hf Hf O O O O O O Hf O O O Hf O Hf O O O O Hf O O Hf Hf O O O Hf O O Hf O Hf O O O Hf Hf O O O Hf Hf O O O O Hf O O Hg O Hg Hg O O O Hg", "tags": "10111001101101000101001001100010000101111001000010001111001111100101010121112212222122111221211121121122211112112222121221122112211122122111222111111111", "positions_angstrom": [[7.274, 2.331, 9.971], [5.072, 6.774, 6.587], [5.585, 6.244, 10.011], [7.377, 4.501, 11.266], [1.806, 8.089, 11.78], [7.881, 7.636, 6.25], [1.552, 8.604, 6.593], [6.058, 8.586, 10.939], [4.351, 5.263, 9.872], [4.148, 9.952, 6.425], [8.61, 0.001, 11.571], [3.261, 5.763, 10.982], [2.979, 3.093, 6.495], [3.574, 1.783, 12.881], [3.766, 5.393, 8.317], [9.77, 1.144, 8.682], [4.413, 2.364, 6.726], [6.014, 9.192, 12.446], [8.202, 1.289, 9.086], [4.997, 3.819, 10.274], [1.189, 4.68, 8.076], [5.832, 3.13, 6.418], [1.876, 0.025, 12.239], [2.469, 7.542, 7.457], [9.342, 5.638, 5.529], [1.881, 6.506, 11.402], [3.446, 0.442, 12.031], [9.357, 4.074, 5.976], [6.7, 7.83, 8.442], [0.802, 9.751, 7.456], [1.066, 6.551, 10.003], [0.252, 5.694, 8.937], [4.373, 0.968, 5.878], [9.897, 6.681, 7.937], [2.63, 5.498, 5.994], [8.068, 6.909, 10.582], [3.447, 0.871, 8.879], [9.159, 1.505, 11.807], [0.783, 9.78, 9.956], [5.976, 2.64, 12.444], [9.309, 5.547, 12.533], [7.42, 2.819, 6.698], [1.883, 1.278, 8.696], [4.196, 3.982, 14.06], [0.444, 3.66, 5.888], [4.423, 2.023, 8.314], [1.805, 4.212, 6.62], [0.62, 0.262, 8.696], [7.332, 10.171, 12.52], [3.784, 10.035, 8.018], [9.432, 7.019, 6.397], [6.34, 7.835, 6.864], [4.559, 9.893, 12.588], [9.673, 4.915, 9.906], [6.64, 7.427, 9.999], [1.322, 5.788, 12.745], [8.34, 2.939, 5.29], [7.462, 1.465, 7.631], [6.189, 8.132, 13.663], [3.743, 0.628, 10.442], [4.827, 2.529, 13.655], [8.646, 5.446, 11.062], [10.447, 5.897, 13.686], [3.541, 6.37, 7.042], [8.438, 3.956, 7.374], [8.111, 10.42, 10.008], [2.795, 9.296, 5.72], [6.387, 3.268, 10.994], [5.598, 9.187, 6.3], [9.851, 9.464, 11.999], [0.24, 7.899, 5.853], [0.923, 9.425, 11.517], [7.83, 3.114, 20.692], [3.905, 3.124, 17.132], [2.359, 6.598, 18.564], [9.209, 3.097, 17.115], [7.83, 10.115, 20.693], [3.992, 1.361, 21.189], [0.032, 4.891, 14.933], [1.326, 6.61, 22.284], [7.874, 1.363, 22.649], [10.358, 6.612, 20.89], [10.357, 3.111, 20.892], [7.718, 3.12, 18.499], [2.621, 4.86, 22.66], [1.326, 3.11, 22.285], [1.259, 8.347, 18.93], [5.246, 1.665, 14.961], [9.03, 8.35, 19.042], [7.873, 4.862, 22.647], [6.581, 3.109, 22.279], [3.787, 8.387, 19.031], [9.244, 4.861, 21.177], [2.449, 3.124, 18.549], [5.14, 4.87, 17.478], [7.619, 10.141, 18.498], [0.18, 1.36, 22.705], [1.031, 6.694, 17.001], [1.247, 1.439, 18.6], [5.434, 1.359, 22.71], [6.279, 9.992, 16.908], [9.042, 10.073, 17.048], [1.327, 10.109, 22.285], [0.18, 4.861, 22.706], [2.58, 6.614, 20.703], [6.381, 3.3, 16.96], [10.344, 4.923, 17.174], [9.027, 4.9, 18.968], [5.146, 1.37, 17.004], [10.356, 10.11, 20.894], [1.038, 9.967, 17.034], [3.823, 10.14, 17.065], [5.104, 10.11, 20.897], [6.58, 6.609, 22.278], [2.621, 1.363, 22.662], [5.433, 8.359, 22.71], [5.072, 8.364, 17.424], [9.244, 1.36, 21.177], [3.744, 1.366, 19.036], [2.579, 3.115, 20.702], [7.831, 6.614, 20.692], [7.669, 6.61, 18.536], [3.794, 6.572, 17.137], [2.621, 8.362, 22.659], [3.993, 8.36, 21.188], [1.224, 4.869, 18.781], [10.356, 8.343, 17.458], [5.434, 4.86, 22.71], [7.873, 8.362, 22.647], [8.985, 1.329, 19.024], [2.428, 10.161, 18.527], [10.303, 1.252, 17.169], [0.179, 8.359, 22.707], [5.105, 3.11, 20.897], [6.507, 4.888, 18.931], [6.581, 10.109, 22.279], [9.244, 8.36, 21.177], [10.102, 7.405, 14.229], [6.507, 1.381, 18.571], [6.502, 8.368, 18.855], [5.105, 6.609, 20.896], [3.992, 4.86, 21.189], [2.579, 10.116, 20.703], [3.78, 4.849, 19.068], [8.134, 7.777, 14.067], [9.03, 6.66, 17.037], [2.429, 3.71, 15.079], [3.434, 7.779, 14.567], [6.251, 6.614, 17.012], [1.302, 3.427, 16.809], [0.362, 1.514, 15.305], [9.995, 1.645, 13.604]]}, "structure_after_r2SCAN": {"cell_angstrom": [10.5, 10.5, 28.0], "elements": "O O O O O O Si O Si Si Si O O O O O Si Si Si O O O O O O Si Si Si O O O Si O O O O Si O O O O Si O O O O Si Si O O Si Si O O Si O O O O O Si Si Si Si O O O Si O O O Si O O Hf O O Hf O Hf O O O Hf O Hf O O O O Hf O Hf Hf Hf Hf O O O O O O Hf O O O Hf O Hf O O O O Hf O O Hf Hf O O O Hf O O Hf O Hf O O O Hf Hf O O O Hf Hf O O O O Hf O O Hg O Hg Hg O O O Hg", "tags": "10111001101101000101001001100010000101111001000010001111001111100101010121112212222122111221211121121122211112112222121221122112211122122111222111111111", "positions_angstrom": [[7.424, 2.501, 9.85], [5.072, 6.774, 6.587], [5.722, 6.206, 9.95], [7.444, 4.604, 11.318], [1.886, 8.226, 11.687], [7.881, 7.636, 6.25], [1.552, 8.604, 6.593], [6.088, 8.494, 11.038], [4.441, 5.301, 9.816], [4.148, 9.952, 6.425], [8.558, 0.047, 11.582], [3.395, 5.939, 10.913], [2.979, 3.093, 6.495], [3.75, 1.84, 12.693], [3.766, 5.393, 8.317], [9.77, 1.144, 8.682], [4.413, 2.364, 6.726], [6.019, 9.175, 12.518], [8.202, 1.289, 9.086], [5.064, 3.856, 10.221], [1.189, 4.68, 8.076], [5.832, 3.13, 6.418], [1.88, 0.145, 12.235], [2.469, 7.542, 7.457], [9.342, 5.638, 5.529], [2.023, 6.664, 11.313], [3.487, 0.418, 12.002], [9.357, 4.074, 5.976], [6.7, 7.83, 8.442], [0.802, 9.751, 7.456], [1.037, 6.525, 10.053], [0.252, 5.694, 8.937], [4.373, 0.968, 5.878], [9.897, 6.681, 7.937], [2.63, 5.498, 5.994], [8.176, 6.972, 10.532], [3.447, 0.871, 8.879], [9.029, 1.582, 11.745], [0.779, 9.79, 9.949], [6.169, 2.572, 12.213], [9.625, 5.604, 12.332], [7.42, 2.819, 6.698], [1.883, 1.278, 8.696], [4.432, 4.066, 13.728], [0.444, 3.66, 5.888], [4.423, 2.023, 8.314], [1.805, 4.212, 6.62], [0.62, 0.262, 8.696], [7.325, 10.156, 12.557], [3.784, 10.035, 8.018], [9.432, 7.019, 6.397], [6.34, 7.835, 6.864], [4.527, 9.818, 12.61], [9.663, 4.857, 9.818], [6.708, 7.441, 10.0], [1.688, 6.004, 12.823], [8.34, 2.939, 5.29], [7.462, 1.465, 7.631], [6.226, 8.165, 13.784], [3.777, 0.531, 10.414], [5.058, 2.577, 13.393], [8.726, 5.497, 10.983], [10.619, 6.021, 13.545], [3.541, 6.37, 7.042], [8.438, 3.956, 7.374], [8.016, 10.452, 10.026], [2.795, 9.296, 5.72], [6.513, 3.365, 10.864], [5.598, 9.187, 6.3], [9.865, 9.586, 12.0], [0.24, 7.899, 5.853], [0.933, 9.535, 11.518], [8.533, 3.283, 20.136], [4.384, 3.347, 16.573], [2.995, 6.775, 18.033], [9.695, 3.247, 16.595], [8.532, 10.284, 20.137], [4.694, 1.529, 20.633], [0.314, 4.942, 14.679], [2.029, 6.778, 21.728], [8.576, 1.531, 22.093], [11.061, 6.78, 20.334], [11.06, 3.28, 20.336], [8.285, 3.25, 18.003], [3.323, 5.029, 22.104], [2.029, 3.278, 21.729], [1.888, 8.475, 18.324], [5.556, 1.719, 14.62], [9.679, 8.558, 18.482], [8.576, 5.03, 22.091], [7.283, 3.278, 21.723], [4.454, 8.405, 18.386], [9.946, 5.029, 20.621], [3.05, 3.294, 18.07], [5.756, 4.969, 16.889], [8.295, 10.302, 17.976], [0.883, 1.529, 22.149], [1.646, 6.834, 16.371], [1.913, 1.534, 18.213], [6.137, 1.528, 22.154], [6.908, 10.213, 16.39], [9.671, 10.244, 16.473], [2.029, 10.278, 21.729], [0.882, 5.03, 22.15], [3.283, 6.782, 20.147], [6.894, 3.369, 16.452], [10.863, 5.029, 16.818], [9.643, 5.048, 18.464], [5.693, 1.521, 16.647], [11.059, 10.278, 20.338], [1.642, 10.186, 16.514], [4.417, 10.234, 16.528], [5.807, 10.278, 20.341], [7.283, 6.777, 21.722], [3.324, 1.532, 22.106], [6.136, 8.527, 22.154], [5.747, 8.597, 16.788], [9.946, 1.529, 20.621], [4.423, 1.532, 18.425], [3.281, 3.283, 20.146], [8.534, 6.782, 20.136], [8.246, 6.78, 18.048], [4.285, 6.689, 16.22], [3.324, 8.531, 22.103], [4.696, 8.528, 20.632], [1.881, 5.106, 18.269], [10.938, 8.537, 16.892], [6.136, 5.028, 22.154], [8.575, 8.53, 22.091], [9.666, 1.48, 18.457], [3.05, 10.275, 17.993], [10.966, 1.481, 16.791], [0.882, 8.527, 22.151], [5.807, 3.278, 20.341], [7.137, 5.034, 18.327], [7.283, 10.277, 21.723], [9.947, 8.528, 20.621], [10.236, 7.527, 14.024], [7.145, 1.518, 18.142], [7.144, 8.547, 18.263], [5.808, 6.778, 20.34], [4.694, 5.028, 20.633], [3.281, 10.285, 20.147], [4.443, 5.127, 18.452], [8.23, 7.813, 14.078], [9.611, 6.822, 16.577], [2.602, 3.34, 14.566], [3.156, 6.232, 14.548], [6.803, 6.769, 16.453], [1.673, 3.369, 16.541], [0.921, 1.75, 14.768], [10.086, 1.838, 13.365]]}, "run_times": ["melt and quench of 2 cells with the learned potential PET-MAD, 64 runs (152 atoms): 1,968 to 5,319 s each on 4 vCPUs (AMD EPYC, Intel Xeon).", "r²SCAN relaxation, 122 runs (152 atoms): 125 to 1,780 s each on 16 vCPUs (AMD EPYC, Intel Xeon).", "HSE06 single point, 4 runs (152 atoms): 335 to 426 s each on 16 vCPUs (AMD EPYC)."]}